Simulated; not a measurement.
{"formula": "GeSiS4", "space_group": "I-4", "property": "point defect", "of": {"defect": "Dy on Ge's site"}, "method": {"name": "r²SCAN supercell at one k-point, searched from several starting structures in PBEsol, corrected for its size, and set against HSE06's band edges, with the 4f electrons of Dy held in the core, as many as Dy³⁺ has", "program": "VASP 6.6.1, with our DFT code for the band edges and the permittivity, and pydefect 0.10.1 for the correction", "known_error": "This sort of defect wasn't checked systematically, but donors' levels deeper than 0.1 eV were 0.4 eV from measured ones on average, and anion vacancies' 0.6 eV; any level at which the 4f shell of Dy gains or loses an electron is missing, and so is any charge that needs one; formation energies were 0.5 eV off for Schottky and Frenkel pairs, nearly all in halides, and a like calculation of neutral oxygen vacancies was 0.8 eV off."}, "notes": ["Charges from +3 to −1 were calculated, in a supercell of 48 atoms whose images lie 11.2 Å apart. There, at one mean-value k-point, away from Γ, VASP relaxed 17 defect structures with PBEsol, and then, with r²SCAN, the best at each charge that the defect held. A relaxation stops, often at its first step in the second functional, once it is predicted to gain under 4 meV more in the first or 8 meV in the second, and that gain is counted. One that runs out of steps may have up to 50 meV left. The size correction (after Kumagai and Oba) uses a static permittivity of 7.2 to 8.6 by axis.", "The remaining notes are on the crystal's structure and ground state.", "The gap in r²SCAN is typically 20 to 30% too narrow, by our tests."], "caution": "Some of these results are doubtful; see the notes after them.", "values": {"host_band_gap_eV": 3.58, "stable_charges": [3, -1], "further_charges_may_be_stable": true, "transition_levels": [{"charges": "+3/-1", "above_valence_band_eV": 0.94, "below_conduction_band_eV": 2.64}], "formation_energy_with_fermi_level_at_valence_band_top_eV": {"+3": -0.14, "+2": 1.11, "+1": 2.02, "0": 2.7, "-1": 3.61}, "formation_energy_with_fermi_level_in_mid_gap_eV": 1.82, "growth_for_these_energies": {"favours_the_defect": "most", "chemical_potentials_from_elements_at_0_K_eV": {"Dy": -6.06, "Ge": -1.21}, "in_equilibrium_with": ["the phases into which the crystal would decompose, in its place", "elemental S", "solid SiS₂ from the Materials Project", "solid Dy₄Si₃S₁₂ from the Materials Project"]}, "capture_of_a_carrier": {"charge_before": 0, "captures": "electron", "zero_phonon_line_eV": 2.67, "relaxation_energy_eV": 1.39, "mean_phonon_energy_meV": null, "huang_rhys_factor": null, "classical_barrier_to_nonradiative_capture_eV": null, "emission_peak_if_radiative_eV": 1.28, "emission_width_at_300_K_eV": 0.66}}, "structure": {"cell": {"a": 5.616, "c": 8.853}, "sites": [["Ge", "2a", 0, 0, 0], ["Si", "2c", 0, 0.5, 0.25], ["S", "8g", 0.223, 0.2591, 0.1288]], "relaxed_in": "r²SCAN", "starting_structure": "a calculated one from the Alexandria database"}, "ground_state": {"method": "r²SCAN", "program": "our DFT code", "energy_above_hull_meV_per_atom": 9, "magnetic_order": "none"}, "notes_on_the_results": {"notes": ["Aligned by the mean electrostatic potential, HSE06's valence-band top lies 0.46 eV below r²SCAN's, and its conduction-band bottom 0.30 eV above r²SCAN's, whose gap is 2.82 eV with the supercell's settings. Unless it is said below, a deep level stays put while those edges move, so its depth changes by that edge's shift.", "The level (+3/−1) takes more than one electron at once (negative U), and there the charge +2 lies 0.31 eV higher, +1 lies 0.28 eV higher and 0 lies 0.03 eV higher.", "At a charge of −1, it has 4 S at 2.60 Å, where Ge had 4 S at 2.23 Å. At a charge of +3, it has 7 S at 2.56 to 3.00 Å, where Ge had 4 S at 2.23 Å (of which 1 S is now 4.15 Å away), and lies 2.8 Å off the site, and one S atom has moved 2.4 Å towards the defect's site.", "At a charge of +1 it or the atoms near it can rearrange, but the best such structure that was found misses being stable by 0.28 eV where it comes nearest: it has 5 S at 2.55 to 3.04 Å, where Ge had 4 S at 2.23 Å, and lies 1.6 Å off the site, and one S atom has moved 1.6 Å off its site.", "These energies put the crystal 9 meV per atom above its competing phases of other formulas, which is within the functional's error, so it is taken as level with them, which narrows the chemical potentials' range or fixes them.", "At a charge of 0 the defect can capture an electron from the conduction-band bottom, which frees 2.67 eV. The atoms then rearrange, by 27.1 amu^½ Å in mass-weighted distance, and give 1.39 eV to phonons, so the emission peaks at 1.28 eV. Of that relaxation, 0.18 eV is the correction for the cell's size, mostly for the ions' polarisation beyond it. The motion and its forces are only those within the cell. An atom moves by 1.5 Å or more, so that distance is too long if a like site lies nearer. By the forces that set off that motion, the phonons' mean energy is 26 meV, and so the Huang–Rhys factor is 54. That makes the band 0.44 eV wide at half its height in the cold, and 0.66 eV at 300 K. The two states' parabolas cross 0.29 eV up, which is the classical barrier to capture without light. Any error in HSE06's gap passes into these energies. This capture is at the level (0/−1), 0.91 eV above the valence-band top and 2.67 eV below the conduction-band bottom. That isn't among the levels above, since the state at a charge of 0 misses being stable by 0.03 eV where it comes nearest. In that state, with one unpaired electron and 69% of the atoms' spin on one S, it has 5 S at 2.56 to 2.86 Å, where Ge had 4 S at 2.23 Å (of which 1 S is now 4.21 Å away), and lies 2.0 Å off the site. One pair of parabolas doesn't describe so long a move, so the phonons' energy, the Huang–Rhys factor and the barrier can't be trusted. This isn't the light of a transition within Dy's own d or f shells, which wasn't calculated. The electron is taken from its band's edge, though by this method it first traps itself in this crystal, by perhaps 0.25 eV, which would lower the zero-phonon line by as much. In our tests in GaN, this method's emission peaks were 0.15 to 0.9 eV too low.", "At a charge of +3 and +1 at least one starting structure didn't settle, or rearranged the whole cell, and is left out. The 4f electrons of Dy are held in the core, so any band edge, level or trapping that they would bring is left out.", "With the Fermi level less than 0.05 eV above the valence-band top its energy is below zero, so it would form until it had pushed the Fermi level back.", "The size correction reaches 1.9 eV, so the energy at a charge of +3 is less sure. At a charge of +3 it has moved so far that it is really an interstitial beside a vacancy. This Dy has no valence electron left to give once the defect's charge is −1, so at +3 the further holes are on the host's atoms, some of which may have formed a new bond. Only the nearest neighbours are listed, so longer bonds may be left out. HSE06 often makes so wide a gap too narrow, by a few tenths of an eV or, in the widest, by over 2 eV, so levels may lie further from one edge or both than is given, and one just inside the true gap may be missed. The edges' error also passes into the formation energies of charged states, and of those with a shallow or localised carrier."]}, "run_times": {"this_property": ["Our DFT code, r²SCAN single point (6 atoms, 4×4×4 k-mesh): 13 s on 4 vCPUs (AMD EPYC 7571).", "Our DFT code, HSE06 single point with band energies (6 atoms, 4×4×4 k-mesh, bands at 2 k-points): 17 s on 16 vCPUs (AMD EPYC).", "Our DFT code, r²SCAN single point with band energies (6 atoms, 5×5×5 k-mesh, bands at 4 k-points): 7 s on 4 vCPUs (AMD EPYC).", "Our DFT code, r²SCAN DFPT Γ-point phonons, permittivity and Born charges with their ground state (6 atoms, 4×4×4 k-mesh, further k-points of its own for the field's response): 29 s on 4 vCPUs (Intel Xeon Platinum 8488C).", "pydefect, finite-size charge corrections, 20 runs: 1 to 2 s each on 4 vCPUs (Intel Xeon), summing to 38 s.", "Its runs, timed or not, include those on the perfect crystal, and any on an element, but not those behind its hull of competing phases."]}}